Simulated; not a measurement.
{"formula": "ScTi2VO6", "space_group": "P1", "property": "lattice thermal conductivity", "of": {"temperature_K": 300}, "method": {"name": "the phonons' Boltzmann equation with three-phonon, four-phonon and isotope scattering but none by spins, and wave-like tunnelling between branches, on forces from r²SCAN+U", "program": "The DFT code, phono3py 4.13 and FourPhonon 1.3, with our own scripts for the force constants", "known_error": "Our test against measurement left out runs that failed such a check."}, "notes": ["The forces are those of the antiferromagnetic state that was calculated, at 0 K. Heat that the spins carry is left out, and so is their scattering of phonons. That scattering would lower the lattice's part, above all where the spins are disordered. In our test at 300 K, MnF₂, MnO and MnTe, and NiO and Fe₂O₃ with a U, came out at 0.7 to 1.4 times their measured conductivities, but Cr₂O₃ at 3.4 times.", "The crystal is taken as perfectly ordered, and any mixing of its elements on one kind of site, as in a solid solution, would usually lower the conductivity, and greatly if their masses differ widely.", "An element's sites are numbered in the order in which the structure lists them.", "Wavevectors q are in the reciprocal axes of the conventional cell.", "The remaining notes are on the crystal's structure and ground state.", "In our tests on oxides, the gap in r²SCAN with a U missed measured ones by 0.5 eV on average, and was about as often too wide as too narrow.", "r²SCAN+U can choose the wrong magnetic order, or give one to a crystal that really has none.", "With a U, an order of the d orbitals can distort a crystal far more than it really does."], "caution": "Some of these results are doubtful; see the notes after them.", "values": {"conductivity_W_per_m_K": null}, "structure": {"cell": {"a": 5.166, "b": 5.179, "c": 5.53, "alpha": 90.71, "beta": 117.22, "gamma": 119.69}, "sites": [["Sc", "1a", 0, 0, 0], ["Ti", "1a", 0.5776, 0.2913, 0.8607], ["Ti", "1a", 0.5817, 0.7907, 0.3739], ["V", "1a", 0.9848, 0.4976, 0.4704], ["O", "1a", 0.0794, 0.6809, 0.1611], ["O", "1a", 0.1118, 0.9306, 0.6773], ["O", "1a", 0.4867, 0.413, 0.1723], ["O", "1a", 0.4943, 0.5755, 0.6814], ["O", "1a", 0.7537, 0.1814, 0.6718], ["O", "1a", 0.7617, 0.0898, 0.164]], "relaxed_in": "r²SCAN+U (U = 1.4 eV on Ti and 1 eV on V)", "starting_structure": "a calculated one from the Alexandria database"}, "ground_state": {"method": "r²SCAN+U", "program": "dft", "energy_above_hull_meV_per_atom": 26, "magnetic_order": "antiferromagnetic"}, "notes_on_the_results": {"notes": ["The conductivity isn't settled, since the fitted force constants miss the cubic forces by 28.5%, where the limit is 25%. That is a failure of the fit, which in a magnet or a metal can come of the electrons changing their state as the atoms move.", "The solution itself came to 11.2 W/(m K), as a mean over directions. That and the figures below may be far off, and count as no values. The force constants were fitted to the forces in 142 randomly displaced supercells, with Born charges found by perturbation theory with PBEsol+U, on the crystal as relaxed in that, with a U of 4 eV on Ti and 2.4 eV on V.", "By direction, the solution came to 10.9 W/(m K) along a, 11.6 along b and 10.7 along c, and its principal values are 10.4, 11.4 and 11.9. The lowest lies 27° from c.", "The heat capacity is 2.91 MJ/(m³ K). In displacements as large as classical thermal motion's, the cubic forces are 16% of the harmonic ones. The strongest bonds set that figure, which says little of a loosely held atom. Over all the modes, most of which carry little heat, the phonons' widths are on average 1.5% of their frequencies. Four-phonon collisions make 3% of the scattering of those that carry the heat.", "Half of the heat is carried by phonons below 98 cm⁻¹, and nine tenths below 232, in a spectrum that reaches 682. Half is carried by free paths of over 39 nm, in modes that hold 0.93% of the heat capacity. Half is carried by phonons that are faster than 4.1 km/s, and half by those that live longer than 8.0 ps. These medians follow whichever modes still carry the heat, so more scattering can raise them.", "By frequency, in steps of 50 cm⁻¹ from zero, the shares of the heat are 15, 38, 25, 9, 6 and 4%, with 4% above 300. By branch, counted from the lowest at each wavevector, the first 6 carry 26, 27, 30, 3, 2 and 2%, and the other 24 together 11%.", "These are the 8 modes with the largest shares of the heat on this mesh of 1,089 wavevectors, each with its number of equivalent wavevectors, its frequency, speed and lifetime, and their joint share: branch 3 at q = (1/11, −1/11, 0), ×2, 60 cm⁻¹, 8.3 km/s, 37 ps, 2.8%; branch 3 at q = (0, 1/11, 0), ×2, 62 cm⁻¹, 8.5 km/s, 33 ps, 2.7%; branch 3 at q = (0, 0, 1/9), ×2, 60 cm⁻¹, 7.5 km/s, 38 ps, 2.5%; branch 3 at q = (1/11, 0, −1/9), ×2, 61 cm⁻¹, 7.9 km/s, 31 ps, 2.3%; branch 2 at q = (1/11, 0, 0), ×2, 35 cm⁻¹, 4.2 km/s, 75 ps, 1.5%; branch 1 at q = (1/11, 0, 0), ×2, 31 cm⁻¹, 4.1 km/s, 70 ps, 1.3%; branch 3 at q = (1/11, 0, 0), ×2, 67 cm⁻¹, 8.2 km/s, 17 ps, 1.3%; branch 2 at q = (0, 1/11, −1/9), ×2, 39 cm⁻¹, 4.3 km/s, 57 ps, 1.2%. The modes nearest Γ also stand for the longer waves that the mesh misses, so their shares, and those of the lowest frequencies, depend on the mesh.", "It would be 3% higher without four-phonon scattering, the same with one isotope of each element, and the same by relaxation times. Tunnelling between modes gives 4% of it, or 0.40 W/(m K), which is left out of the shares of the heat above. Our own correction for the longest sound waves, which phono3py's mesh samples poorly, gives 13% of the conductivity. In grains of 100 nm, whose walls scatter every phonon, it is 7.32 W/(m K), or 65% as much. That includes 0.41 W/(m K) of tunnelling, which was calculated again with the walls' scattering added to the modes' widths. Of the heat in those grains, tunnelling aside, half is carried below 119 cm⁻¹ and nine tenths below 259, and the lowest three branches carry 74%. With tunnelling, the conductivity within such a grain is 7.11 W/(m K) along a, 7.48 along b and 7.13 along c. Tunnelling isn't calculated again for the mean values without four-phonon scattering and with one isotope of each element, but is held at 0.40 W/(m K).", "By the fitted force constants, the lowest optical mode at Γ is 212 cm⁻¹, with 39% of its kinetic energy on Sc, 31% on Ti (18% on Ti2 and 13% on Ti1) and 23% on V; and the lowest mode of the waves that double the cell, at q = (1/2, 0, 0), is 130 cm⁻¹, moving the atoms mostly along c, with 31% of its kinetic energy on O, 27% on Sc, 26% on Ti (16% on Ti2) and 17% on V. A mode can be low because its atoms are heavy, so these shares needn't show which atom is held most loosely.", "A separate calculation of its harmonic spectrum, by frozen waves, found no imaginary mode at its own wavevectors.", "The remaining notes are on the crystal's structure and ground state.", "The crystal's relaxation began in space group R3 with 10 atoms in the primitive cell, and didn't keep that symmetry."]}, "run_times": {"this_property": ["Drawing of randomly displaced supercells: 3 s on 4 vCPUs (AMD EPYC).", "r²SCAN+U single point, 146 runs (spin-polarised): from 43 s (60 atoms, 12 k-points) to 9.3 min (100 atoms, 8 k-points) on 16 vCPUs, summing to 4.4 h.", "PBEsol+U single point, 4 runs (20 atoms, spin-polarised): from 11 s (24 k-points, light settings) to 49 s (48 k-points) on 4 vCPUs (AMD EPYC), summing to 1.7 min.", "PBEsol+U single point (20 atoms, 192 k-points, spin-polarised): 37 s on 16 vCPUs (AMD EPYC).", "PBEsol+U search for the lowest filling of the orbitals, 2 runs (20 atoms, 12 k-points, spin-polarised, light settings): 13 to 52 s each on 4 vCPUs (AMD EPYC).", "PBEsol+U relaxation (20 atoms, 48 k-points, spin-polarised, 7 steps): 24 s on 16 vCPUs (AMD EPYC).", "PBEsol+U single point with band energies, 3 runs (20 atoms, 192 k-points, spin-polarised): from 26 s (bands at 30 k-points) to 42 s (bands at 132 k-points) on 16 vCPUs (AMD EPYC), summing to 1.8 min.", "PBEsol+U DFPT permittivity and Born charges with their ground state (20 atoms, 96 k-points, 192-point k-mesh for the field's response in a reduced basis, spin-polarised): 7.3 min on 16 vCPUs (AMD EPYC).", "phono3py and FourPhonon, phonon Boltzmann transport with three-phonon scattering and randomly sampled four-phonon processes, after a fit of force constants to given forces (10 atoms, 1,089 three-phonon q-points): 20 min on 16 vCPUs (AMD EPYC).", "Together these used 78 vCPU-hours."]}}